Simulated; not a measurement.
{"formula": "CoNbO4", "space_group": "C2/m", "property": "point defect", "of": {"defect": "Co on Nb's site"}, "method": {"name": "HSE06 supercell at one k-point, with the atoms held where r²SCAN left them after a search in PBEsol, and corrected for its size", "program": "VASP 6.6.1, with our DFT code for the band gap and the permittivities, and pydefect 0.10.1 for the correction"}, "notes": ["Charges from +2 to −4 were calculated, in a supercell of 96 atoms whose images lie 10.0 Å apart. There, at one mean-value k-point, away from Γ, VASP relaxed 35 defect structures with PBEsol, and then, with r²SCAN, the best at each charge that the defect held. A relaxation stops, often at its first step in the second functional, once it is predicted to gain under 4 meV more in the first or 8 meV in the second, and that gain is counted. One that runs out of steps may have up to 50 meV left. The size correction (after Kumagai and Oba) uses a static permittivity of 8.9 to 18.2 by axis.", "Only the nearest neighbours are listed, so longer bonds may be left out. The host's Co may turn high-spin beside a defect, which wasn't sought, so lower states may have been missed.", "HSE06 may make the gap of a non-magnetic compound of Co far too wide, as it does pyrite's by over 1 eV, so levels may lie nearer one edge or both than is given.", "The remaining notes are on the crystal's structure and ground state.", "The gap in r²SCAN is typically 20 to 30% too narrow, by our tests."], "caution": "Some of these results are doubtful; see the notes after them.", "structure": {"cell": {"a": 12.076, "b": 3.794, "c": 6.447, "beta": 107.84}, "sites": [["Co", "4i", 0.2047, 0, 0.3278], ["Nb", "4i", 0.1048, 0, 0.7371], ["O", "4i", 0.0571, 0, 0.3623], ["O", "4i", 0.1438, 0, 0.0272], ["O", "4i", 0.2635, 0, 0.6384], ["O", "4i", 0.3582, 0, 0.3021]], "relaxed_in": "r²SCAN", "starting_structure": "a measured one from the Crystallography Open Database"}, "values": {"host_band_gap_eV": 3.37, "stable_charges": null, "transition_levels": [{"charges": "+1/-1", "above_valence_band_eV": null, "below_conduction_band_eV": null}, {"charges": "-1/-2", "above_valence_band_eV": null, "below_conduction_band_eV": null}]}, "ground_state": {"method": "r²SCAN", "program": "our DFT code", "energy_above_hull_meV_per_atom": 38, "magnetic_order": "none"}, "notes_on_the_results": {"notes": ["VASP then ran HSE06 on seven of the defect's structures and on the perfect cell, with the atoms held. Those are the states that were stable in r²SCAN or might become so, with any other spin that lay lowest in PBEsol but that neither of the two could hold, and the hybrid hasn't tested any other charge. The valence-band top is the perfect cell's highest level, moved by r²SCAN's step from its k-point to the true top, and the gap of 3.4 eV is HSE06's by our DFT code.", "The study in r²SCAN has these doubts. The closed shell at a charge of 0 came out unstable beside a stable open one, from whose structure it wasn't started. So a lower form or spin of it may have been missed, and its energy and levels aren't settled. The hybrid ran only on its structures, so a level beside a charge of 0 isn't settled here either.", "As the Fermi level rises through the gap, the defect's charge seems to go from +1 to −1, then −2. (+1/−1) isn't settled: at a charge of 0, a further hole may well be held like the one before it, but this method can't show by how much. Whatever that state's energy, the charges +1 and −1 cross 0.56 eV above the valence-band top and 2.81 eV below the conduction-band bottom, so the acceptor level is at least that deep. The charge of +1 may not be stable at all, since the state at a charge of 0 may lie lower. (−1/−2) isn't settled, and came out 1.95 eV above the valence-band top and 1.42 eV below the conduction-band bottom.", "Counting from the valence-band top, the study from r²SCAN's energies, in the same gap, has (+1/−1) at 1.31 eV; (−1/−2) at 2.39 eV. Not all of that study's levels are settled.", "At a charge of −2, with four unpaired electrons and 73% of the atoms' spin on one Co, it has 6 O at 1.81 to 1.99 Å, where Nb had 4 O at 1.78 to 1.98 Å, and lies 0.3 Å off the site. At a charge of −1, with five unpaired electrons and 64% of the atoms' spin on one Co, it has 4 O at 1.74 to 1.96 Å, where Nb had 4 O at 1.78 to 1.98 Å. At a charge of +1, with five unpaired electrons and 70% of the atoms' spin on three Co, it has 4 O at 1.74 to 1.97 Å, where Nb had 4 O at 1.78 to 1.98 Å.", "At a charge of 0 and +2 the run of a structure that isn't among the stable ones in r²SCAN didn't finish soundly, and is left out.", "At a charge of −2, HSE06 leaves a force of 1.5 eV/Å, net of any in the perfect cell, on an atom, so that state might gain up to some tenths of an eV by relaxing.", "Where Co has a partly filled d or f shell, its levels are less sure, since its structures and spins come from semilocal functionals, and a hybrid too can misplace such a shell. At a charge of 0 a state with four unpaired electrons lay lowest in PBEsol, but had some of its charge in a band. So the one that was kept, with no unpaired electrons, may be an excited state, and that charge more stable than it seems. At a charge of +1 the host's own atoms have taken moments in the hybrid, which the runs without spin lack. That can make it far too stable, so these levels and energies can't be trusted.", "These further numbers aren't settled. By HSE06's own states, at +1, 0, −1 and −2, (0/−1) lies 1.07 eV inside the valence band.", "The remaining notes are on the crystal's structure and ground state.", "Learned potentials relaxed some other structures of this formula and put them higher, and DFT didn't calculate them, so one may still be lower."], "on_the_method": {"known_error": "This sort of defect wasn't checked systematically, but donors' levels deeper than 0.1 eV were 0.3 eV from measured ones on average, and anion vacancies' 0.5 eV."}}, "run_times": {"this_property": ["Our DFT code, r²SCAN single point (12 atoms, 72 k-points): 6 s on 4 vCPUs (AMD EPYC).", "Our DFT code, HSE06 single point with band energies (12 atoms, 135 k-points, bands at 4 k-points): 2.2 min on 16 vCPUs (AMD EPYC).", "Our DFT code, r²SCAN single point with band energies (12 atoms, 128 k-points, bands at 4 k-points): 12 s on 4 vCPUs (AMD EPYC).", "Our DFT code, r²SCAN DFPT Γ-point phonons, permittivity and Born charges with their ground state (12 atoms, 160 k-points, further k-points of its own for the field's response): 1.7 min on 16 vCPUs (AMD EPYC).", "pydefect, finite-size charge corrections, 40 runs: 2 to 3 s each on 4 vCPUs, summing to 1.7 min.", "Its runs, timed or not, include those on the perfect crystal, and the semilocal search for the defect's structures."]}}